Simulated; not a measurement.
{"formula": "CsZnPdF6", "space_group": "Imma", "property": "effective masses", "method": {"name": "r²SCAN without spin–orbit coupling or phonons, as the bare bands' conductivity masses, averaged over each edge's carriers at 300 K", "program": "The DFT code and BoltzTraP2 26.3.1"}, "notes": ["A carrier's mass is the harmonic mean over directions.", "The distance to the next band is the least at one k-point, among the states within 0.1 eV of the edge.", "The moments are held in their order, which a real crystal may have lost at 300 K. Another order, even of nearly the same energy, can halve or double a heavy mass.", "Values are capped at 50 mₑ. A heavier mass is only rough, and the interpolation's noise can make it far too light.", "The remaining notes are on the crystal's structure and ground state.", "r²SCAN can choose the wrong magnetic order, or give one to a crystal that really has none."], "caution": "Some of these results are doubtful; see the notes after them.", "structure": {"cell": {"a": 7.207, "b": 7.887, "c": 10.389}, "sites": [["Cs", "4e", 0, 0.25, 0.6139], ["Zn", "4c", 0.25, 0.25, 0.25], ["Pd", "4a", 0, 0, 0], ["F", "4e", 0, 0.25, 0.3174], ["F", "4e", 0, 0.25, 0.9184], ["F", "16j", 0.1987, 0.0586, 0.1214]], "relaxed_in": "r²SCAN", "starting_structure": "a calculated one from the Alexandria database"}, "values": {"electron_mass_mₑ": 6.9, "electron_masses_by_direction_mₑ": {"along c": 3.1, "along a": 9.1, "along b": "over 50"}, "electron_density_of_states_mass_mₑ": 7.8, "effective_density_of_conduction_states_at_300_K_per_cm3": 5.5e+20, "distance_to_the_next_conduction_band_of_its_spin_eV": 0.0, "hole_mass_mₑ": 2.5, "hole_masses_by_direction_mₑ": {"along b": 0.94, "along c": 11, "along a": 23}, "hole_density_of_states_mass_mₑ": 5.8, "effective_density_of_valence_states_at_300_K_per_cm3": 3.5e+20, "distance_to_the_next_valence_band_of_its_spin_eV": 0.0}, "ground_state": {"method": "r²SCAN", "program": "dft", "energy_above_hull_meV_per_atom": 15, "magnetic_order": "antiferromagnetic"}, "notes_on_the_results": {"notes": ["Electrons: 3.14 mₑ along c, 9.14 along a and 140 along b, with a harmonic mean of 6.88. Their density-of-states mass, with all bands and valleys, is 7.79 mₑ. At the edge's own wavevector, the next band of its spin lies 0.30 eV higher. Among the states within 0.1 eV of the edge, that vertical distance falls to zero.", "The gap of these bands, 0.93 eV, is well under HSE06's, 2.65, so their edges may be other states than the real ones, or have other shapes.", "The magnetic cell is twice as large as the crystal's primitive cell. That folds the bands, so the next band can be the same one, brought from another wavevector.", "The remaining notes are on the crystal's structure and ground state.", "Without a U, the gap in r²SCAN of a compound with moments on an open d shell can be several times too narrow."], "on_the_method": {"known_error": "We have no test on magnets or on bands as narrow as its electrons', whose masses depend strongly on the functional, and whose real carriers often hop as small polarons."}}, "run_times": {"this_property": ["r²SCAN single point with band energies, 6 runs (36 atoms, 72 k-points, spin-polarised): from 22 s (bands at 26 k-points) to 6.1 min (bands at 320 k-points) on 16 vCPUs, summing to 15 min.", "BoltzTraP2, band interpolation and Boltzmann transport (36 atoms, 12 bands, 393 irreducible k-points): 5 s on 4 vCPUs (AMD EPYC).", "Together these used 3.9 vCPU-hours."]}}